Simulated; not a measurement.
{"formula": "CuBS2", "space_group": "P2_1", "property": "Seebeck coefficient against doping and temperature", "of": {"carriers": "electrons"}, "method": {"name": "Boltzmann equation at a constant relaxation time, on r²SCAN's bands with spin–orbit coupling", "program": "The DFT code and BoltzTraP2 26.3.1", "known_error": "In our only tests with gaps over 1 eV in r²SCAN, on three oxides and TiCoSb, whose gaps reach 2.2 eV, it fell short of all 14 measured coefficients, typically by a third."}, "notes": ["BoltzTraP2 interpolated the bands from 516 k-points that symmetry leaves distinct, and misses further points near the edges by about 1 meV.", "Each mass is that of one parabolic band with as many electrons and the same conductivity or Seebeck coefficient. Those are of the electrons alone, and count the undoped crystal's own among them.", "The values without an axis are for grains of all orientations side by side. In so low a symmetry the axes are the conductivity's principal ones, which are found anew at each doping and temperature.", "While one sign of carrier conducts, the coefficient depends on how the relaxation time changes with energy, and not on its length. The second set of values has scattering in proportion to the density of states, which in doped crystals missed measurements by more, nearly always falling short, and sometimes had the wrong sign.", "The highest power factor is sought among the dopings of 10¹⁷ to 10²¹ per cm³ that give the coefficient the carriers' own sign, and leave the Fermi level within 0.5 eV of the gap.", "Doping only moves the Fermi level in the static crystal's bands, which is crude at 10²¹ per cm³. Phonon drag and polarons are left out, and whether the crystal can be so doped or so heated isn't calculated.", "The remaining notes are on the crystal's structure and ground state.", "r²SCAN puts Cu's and Ag's filled d levels too high, so such a compound's gap is typically 0.6 to 1.1 eV too narrow, and can close."], "caution": "Some of these results are doubtful; see the notes after them.", "values": {"net_doping_per_cm3": [1e+18, 1e+19, 1e+20, 1e+21], "seebeck_coefficient_microvolt_per_K": {"300 K": [-598, -400, -209, -65], "600 K": [-684, -486, -290, -111], "900 K": [-625, -528, -332, -142]}, "seebeck_coefficient_with_scattering_by_density_of_states_microvolt_per_K": {"300 K": [-544, -347, -159, -49], "600 K": [-640, -442, -249, -102], "900 K": [-657, -503, -308, -139]}, "seebeck_coefficient_by_axis_microvolt_per_K": {"best conducting": {"300 K": [-600, -402, -212, -74], "600 K": [-693, -495, -300, -122], "900 K": [-653, -538, -342, -151]}, "second": {"300 K": [-587, -390, -198, -51], "600 K": [-667, -469, -273, -96], "900 K": [-607, -512, -316, -130]}, "third": {"300 K": [-622, -424, -229, -53], "600 K": [-683, -485, -286, -87], "900 K": [-526, -509, -312, -111]}}, "conductivity_over_relaxation_time_1e18_per_ohm_m_s": {"300 K": [0.03, 0.3, 3.0, 23], "600 K": [0.026, 0.26, 2.6, 22], "900 K": [0.028, 0.23, 2.3, 21]}, "conductivity_over_relaxation_time_by_axis_1e18_per_ohm_m_s": {"best conducting": {"300 K": [0.05, 0.5, 4.8, 42], "600 K": [0.045, 0.44, 4.4, 41], "900 K": [0.05, 0.42, 4.2, 39]}, "second": {"300 K": [0.032, 0.32, 3.1, 20], "600 K": [0.025, 0.24, 2.4, 18], "900 K": [0.024, 0.2, 2.0, 16]}, "third": {"300 K": [0.0096, 0.097, 1.0, 9.0], "600 K": [0.0092, 0.092, 0.91, 7.5], "900 K": [0.01, 0.079, 0.77, 6.4]}}, "undoped_seebeck_coefficient_microvolt_per_K": {"600 K": -377, "900 K": -262}, "undoped_seebeck_coefficient_with_scattering_by_density_of_states_microvolt_per_K": {"600 K": -726, "900 K": -542}, "undoped_seebeck_coefficient_by_axis_microvolt_per_K": {"best conducting": {"600 K": -521, "900 K": -350}, "second": {"600 K": -352, "900 K": -240}, "third": {"600 K": 42, "900 K": 23}}, "undoped_conductivity_over_relaxation_time_1e18_per_ohm_m_s": {"600 K": 0.00017, "900 K": 0.014}, "undoped_conductivity_over_relaxation_time_by_axis_1e18_per_ohm_m_s": {"best conducting": {"600 K": 0.00027, "900 K": 0.023}, "second": {"600 K": 0.00016, "900 K": 0.012}, "third": {"600 K": 8.2e-05, "900 K": 0.0061}}, "undoped_carriers_of_each_sign_per_cm3": {"600 K": 4400000000000000.0, "900 K": 3.9e+17}, "fermi_level_above_the_conduction_band_bottom_eV": {"300 K": [-0.12, -0.06, 0.01, 0.14], "600 K": [-0.29, -0.17, -0.05, 0.12], "900 K": [-0.47, -0.3, -0.12, 0.1]}, "conductivity_mass_in_electron_masses": {"300 K": [0.92, 0.93, 0.95, 1.2], "600 K": [1.1, 1.1, 1.1, 1.3], "900 K": [1.2, 1.2, 1.2, 1.4]}, "seebeck_mass_in_electron_masses": {"300 K": [2.2, 2.2, 2.2, 2.2], "600 K": [2.2, 2.2, 2.2, 2.0], "900 K": [2.0, 2.0, 2.0, 1.9]}, "highest_power_factor_over_relaxation_time_1e10_W_per_m_K2_s": {"300 K": 14, "600 K": 31, "900 K": 43}, "doping_at_that_power_factor_per_cm3": {"300 K": 2e+20, "600 K": 5e+20, "900 K": 7e+20}, "seebeck_coefficient_at_that_power_factor_microvolt_per_K": {"300 K": -145, "600 K": -164, "900 K": -172}, "gap_of_these_bands_eV": 1.18}, "structure": {"cell": {"a": 3.927, "b": 4.74, "c": 6.786, "beta": 91.99}, "sites": [["Cu", "2a", 0.2232, 0, 0.1465], ["B", "2a", 0.0788, 0.1446, 0.63], ["S", "2a", 0.1968, 0.3287, 0.3977], ["S", "2a", 0.2686, 0.2554, 0.8613]], "relaxed_in": "r²SCAN", "starting_structure": "a calculated one from the Alexandria database"}, "ground_state": {"method": "r²SCAN", "program": "dft", "energy_above_hull_meV_per_atom": 68, "magnetic_order": "none"}, "notes_on_the_results": {"notes": ["The undoped crystal's own electrons and holes change the coefficient by 10 μV/K or more up to 10¹⁸ per cm³ at 900 K, and the second set's often at heavier doping and lower temperature too. Those values hang on the gap, and on giving electrons and holes the same relaxation time. r²SCAN usually makes a gap too narrow. HSE06 gives these bands a gap of 1.96 eV.", "The bands have a gap of 1.18 eV, against a gap of 1.20 eV without spin–orbit coupling.", "Within 0.3 eV of their bottom, the conduction bands have minima at a point near k = (0.02, 0.27, 0.12) (2 valleys). Here k is in the reciprocal axes of the conventional cell. Valleys with a barrier of under 15 meV between them count as one.", "The undoped values hang on the gap, and the coefficient above all on the assumption that electrons and holes have the same relaxation time. At 600 K they hold only for a perfect crystal, since a real one's defects can outnumber so few carriers. At 600 K the coefficient can be tens of μV/K off, since the sums count no state over 18 kT from the Fermi level. At 300 K the gap is too wide for the sums to give them.", "The remaining notes are on the crystal's structure and ground state.", "The crystal lies 68 meV per atom above another structure of this formula, one from the Materials Project in space group I-42d."]}, "run_times": {"this_property": ["r²SCAN+SOC single point with band energies, 3 runs (8 atoms, 72 k-points): from 14 s (bands at 87 k-points) to 30 s (bands at 249 k-points) on 16 vCPUs (AMD EPYC), summing to 69 s.", "BoltzTraP2, band interpolation and Boltzmann transport (8 atoms, 14 bands, 516 irreducible k-points): 8 s on 4 vCPUs (AMD EPYC).", "BoltzTraP2, band interpolation and search for valleys (8 atoms, 14 bands, 516 irreducible k-points): 5 s on 4 vCPUs (AMD EPYC).", "Together these used 19 vCPU-minutes."]}}